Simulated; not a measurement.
{"formula": "AgPaSiO5", "space_group": "C2/c", "property": "effective masses", "method": {"name": "r²SCAN without spin–orbit coupling or phonons, as the bare bands' conductivity masses, averaged over each edge's carriers at 300 K", "program": "The DFT code and BoltzTraP2 26.3.1"}, "notes": ["A carrier's mass is the harmonic mean over directions.", "The distance to the next band is the least at one k-point, among the states within 0.1 eV of the edge.", "A density-of-states mass gives the effective density of states at 300 K, and can lie under the conductivity mass where a band isn't parabolic.", "Values are capped at 50 mₑ. A heavier mass is only rough, and the interpolation's noise can make it far too light.", "In reality an actinide's 5f bands are much changed by spin–orbit coupling and by correlation, which are left out, so the figures for any edge that is made of them are only a rough guide.", "Coordinates of k are in the reciprocal axes of the conventional cell.", "The remaining notes are on the crystal's structure and ground state.", "Few compounds of Pa have been made, so a missing competing phase is likelier than usual.", "Where empty 5f levels set the gap, that in r²SCAN can be far narrower than a hybrid functional's, and we haven't tested it against measurement.", "With spin–orbit coupling a gap in r²SCAN is usually too narrow, so it needn't be nearer the real one than the gap without."], "caution": "Some of these results are doubtful; see the notes after them.", "structure": {"cell": {"a": 7.52, "b": 8.918, "c": 8.167, "beta": 117.95}, "sites": [["Ag", "4e", 0, 0.0793, 0.25], ["Pa", "4c", 0.25, 0.25, 0], ["Si", "4e", 0, 0.42, 0.25], ["O", "4e", 0, 0.831, 0.25], ["O", "8f", 0.0507, 0.3081, 0.1186], ["O", "8f", 0.1927, 0.4736, 0.8755]], "relaxed_in": "r²SCAN", "starting_structure": "a calculated one from the Alexandria database"}, "values": {"electron_mass_mₑ": 43, "electron_masses_by_direction_mₑ": {"along [101]": 17, "at 5° from [10−1]": "over 50", "along b": "over 50"}, "electron_density_of_states_mass_mₑ": 23, "effective_density_of_conduction_states_at_300_K_per_cm3": 2.7e+21, "conduction_bottom_at": "Γ", "distance_to_the_next_conduction_band_eV": 0.0, "hole_mass_mₑ": 6.0, "hole_masses_by_direction_mₑ": {"normal to the bc plane": 4.2, "along c": 4.9, "along b": 19}, "hole_density_of_states_mass_mₑ": 10, "effective_density_of_valence_states_at_300_K_per_cm3": 8.5e+20, "valence_top_at": "near k = (0.57, 0.19, 0.03)", "distance_to_the_next_valence_band_eV": 0.0}, "ground_state": {"method": "r²SCAN", "program": "dft", "energy_above_hull_meV_per_atom": 32, "magnetic_order": "none"}, "notes_on_the_results": {"notes": ["Electrons, whose edge lies at Γ: 16.6 mₑ along [101], 170 at 5° from [10−1] and 260 along b, with a harmonic mean of 42.8. Their density-of-states mass, with all bands and valleys, is 22.6 mₑ. At the edge's own wavevector, the next band lies 0.10 eV higher. Among the states within 0.1 eV of the edge, that vertical distance falls to zero."], "on_the_method": {"known_error": "We have no test on bands as narrow as its electrons' and holes', whose masses depend strongly on the functional, and whose real carriers often hop as small polarons."}}, "run_times": {"this_property": ["r²SCAN single point with band energies, 5 runs (16 atoms, 36 k-points): from 6 s (bands at 100 k-points) to 45 s (bands at 320 k-points) on 16 vCPUs, summing to 89 s.", "r²SCAN single point with band energies (16 atoms, 36 k-points, bands at 1 k-point): 19 s on 4 vCPUs (Intel Xeon).", "BoltzTraP2, band interpolation and Boltzmann transport (16 atoms, 9 bands, 434 irreducible k-points): 10 s on 4 vCPUs (AMD EPYC).", "Together these used 26 vCPU-minutes."]}}